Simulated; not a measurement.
{"material": "an amorphous solid of 30.0% Li₂O, 70.0% GeO₂ by moles", "nominal_atomic_percent": {"Ge": 23.33, "Li": 20.0, "O": 56.67}, "how_its_cells_were_made": "The learned potential PET-MAD-S 1.6 cooled 6 melts of about 100 atoms (starting temperature 3300 to 3600 K) at 90 to 98 K/ps, with its pressure corrected to DFT's, to 45% of their starting temperature, and then to 300 K in a few ps. VASP, in r²SCAN+rVV10 without spin, then relaxed each glass's atoms and volume at 0 K. Springs kept the hot anions from pairing. So fast a quench leaves more disorder than a real glass has, and the composition may really crystallise or unmix.", "cell": "Number 5 of 6. One cell's values scatter about the glass's.", "atoms_in_the_cell": {"Ge": 23, "Li": 20, "O": 56}, "structure": {"method": "A learned potential's quench, last relaxed in r²SCAN+rVV10 by our DFT code.", "cubic_cell_side_angstrom": 10.708, "positions_angstrom": {"Ge": [[9.47, 1.48, 5.06], [1.76, 6.42, 7.5], [2.42, 0.26, 9.84], [2.83, 7.67, 2.89], [8.73, 10.35, 2.6], [3.35, 10.47, 4.07], [7.01, 8.63, 8.16], [6.06, 0.92, 7.68], [8.04, 7.27, 0.12], [10.15, 8.24, 7.62], [0.89, 3.04, 3.53], [6.86, 6.2, 3.05], [10.44, 7.66, 2.05], [3.48, 5.29, 9.82], [0.81, 4.6, 0.86], [9.09, 4.68, 4.48], [3.17, 1.07, 6.95], [5.08, 3.5, 5.99], [2.64, 5.08, 4.83], [7.5, 1.93, 1.12], [4.91, 2.39, 10.44], [5.51, 3.45, 2.79], [8.9, 4.22, 9.87]], "Li": [[5.05, 6.6, 1.03], [3.98, 8.22, 8.59], [0.28, 0.06, 7.49], [5.78, 6.35, 6.15], [6.19, 4.09, 8.59], [6.22, 9.85, 0.55], [4.83, 9.19, 6.12], [1.76, 8.9, 5.92], [6.32, 1.06, 4.45], [1.27, 10.25, 1.93], [10.7, 6.82, 5.05], [8.5, 7.6, 5.04], [8.94, 5.74, 7.56], [10.28, 2.75, 7.73], [7.73, 3.26, 6.73], [2.87, 1.96, 1.56], [0.01, 1.76, 0.67], [3.26, 8.24, 0.33], [5.87, 8.91, 3.29], [10.37, 9.7, 10.47]], "O": [[10.52, 5.9, 1.29], [2.45, 0.28, 5.57], [7.23, 9.68, 2.14], [5.81, 2.19, 8.84], [5.05, 2.81, 4.34], [10.28, 9.59, 2.45], [9.06, 5.83, 5.72], [4.54, 0.04, 7.39], [9.49, 8.12, 0.55], [7.72, 3.4, 0.18], [8.32, 5.88, 9.78], [0.11, 6.63, 8.16], [6.28, 4.47, 6.78], [10.41, 9.52, 8.7], [8.98, 1.03, 1.36], [10.65, 8.49, 6.0], [3.46, 9.62, 9.88], [5.63, 8.02, 7.36], [1.5, 8.07, 1.76], [2.62, 7.87, 7.3], [2.69, 8.77, 4.26], [0.1, 1.55, 3.88], [2.49, 5.09, 8.39], [10.69, 4.49, 3.78], [4.51, 2.9, 1.49], [8.81, 3.8, 8.21], [10.0, 1.3, 6.66], [6.95, 6.82, 1.39], [2.37, 3.39, 4.35], [5.02, 10.27, 4.45], [2.72, 0.49, 2.68], [4.2, 5.11, 5.56], [4.29, 8.0, 2.05], [8.41, 0.33, 4.24], [3.7, 2.72, 6.84], [4.83, 4.15, 9.9], [6.63, 7.31, 4.33], [7.23, 10.39, 8.05], [6.97, 2.43, 2.7], [4.13, 6.85, 10.06], [8.4, 7.78, 7.52], [2.45, 4.95, 0.5], [7.03, 8.42, 9.94], [9.66, 7.19, 3.49], [5.41, 5.2, 2.69], [3.29, 1.75, 10.33], [1.92, 0.83, 8.17], [1.4, 5.66, 5.92], [1.11, 3.05, 1.78], [1.02, 0.29, 0.14], [10.52, 3.7, 10.36], [6.13, 1.12, 0.38], [2.46, 6.04, 3.38], [7.97, 4.87, 3.16], [8.69, 3.07, 5.1], [6.41, 1.85, 6.27]]}}, "density": {"method": "The volume that VASP's r²SCAN+rVV10 gave after the learned potential's quench.", "known_error": "It was 4% from the measured density (root mean square) in 45 oxide glasses and dense films.", "g_per_cm3": 3.66}, "thermal_conductivity": {"method": "Calculated by the harmonic theory of Allen and Feldman, in r²SCAN+rVV10 without spin, by our plane-wave PAW DFT code. That relaxed the cell's atoms again at its volume, to 0.003 eV/Å, and found its force constants by perturbation theory, at 500 eV and Γ. They were interpolated to 4×4×4 wavevectors, with the long-ranged forces of the Born charges. A mode's diffusivity sums its couplings to the others by the heat flux, and we gave that sum's delta function a Gaussian's standard deviation of 1.2 meV, which is four spacings of the lower half of the modes. The modes have Bose–Einstein statistics, and the structure is frozen at every temperature. Anharmonicity, the long free paths of sound waves, any electrons' heat and a film's interfaces are left out.", "known_error": "It usually reads low, and it failed its check on films. For about 55 bulk oxide glasses at room temperature, it gave a median 0.8 of the measured value, and 0.65 to 1.1 for eight in ten. About a quarter of those were measured as diffusivities, which we multiplied by our own heat capacities. For 19 oxide and nitride films the median was 0.8 too, but that range was 0.5 to 1.6, and it predicted the changes between one laboratory's films no better than assuming none. In–Zn and In–Ga–Zn oxides read 0.45 to 0.75, and no oxide of Hf or Zr could be checked. Other temperatures are nearly unchecked, and the cold values can be much lower still, as Si₃N₄'s was at 100 K.", "at_300_k_w_per_m_k": 0.781, "along_x_y_and_z_at_300_k_w_per_m_k": [0.701, 0.796, 0.846], "by_temperature_w_per_m_k": {"100 K": 0.41, "150 K": 0.562, "200 K": 0.663, "250 K": 0.732, "300 K": 0.781, "400 K": 0.843, "500 K": 0.878, "600 K": 0.9}}, "dielectric_response": {"method": "Perturbation theory in r²SCAN+rVV10 by our DFT code, on a shifted 2×2×2 mesh, with the ions' part from the harmonic modes at Γ. One soft mode can dominate that part in a cell.", "known_error": "These weren't themselves checked against measurements. In 356 oxide cells both constants were a median 2% above those of a method in VASP, whose static constant erred by about 25% against measured oxides. That one was 1.6 to 1.8 times too high for five of nine films with much La or Zr, and only 0.4 to 0.6 of the four highest measured constants, those of Nb₂O₅, SrTa₂O₆, LaLuO₃ and a bismuth borate.", "electronic_dielectric_constant": 2.85, "static_dielectric_constant": 8.17, "mean_born_charges_e": {"Ge": 3.22, "Li": 1.07, "O": -1.71}}, "run_times": ["r²SCAN+rVV10 relaxation, perturbation theory with a field and Allen–Feldman sums in our DFT code (99 atoms): 440 s on 16 vCPUs (AMD EPYC)."]}